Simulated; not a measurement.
{"formula": "YbRh2", "space_group": "Fd-3m", "property": "relaxed structure and formation energy", "method": {"name": "r²SCAN", "program": "our DFT code", "known_error": "On alloys and other crystals with few anions or none in our tests, it missed measured formation enthalpies by 0.05 eV per atom and volumes by 1.5% on average."}, "notes": ["A learned potential took the relaxation's first steps, and DFT finished it. No distortion of lower symmetry was looked for, except any that an order of spins or orbitals brings, so the crystal may be unstable against one.", "The hull is built from a list of measured and predicted phases of these elements, in the same method. Most of those were relaxed by a learned potential and then loosely by DFT, which in a few left the potential's cell as it was.", "In our tests the cohesive energies of 22 transition metals missed by 0.4 eV per atom on average, and a compound carries its elements' errors in proportion.", "The states at the Fermi level are averaged over about 0.1 eV.", "The formation energy is relative to fcc Yb and fcc Rh.", "Our list of phases has no other structure of this formula, so none was compared.", "r²SCAN binds trivalent Yb too weakly, by about 0.6 eV for each Yb atom beyond its usual error, and divalent YbCl₂ by 0.4, in our tests against measurement. It also puts Yb's filled 4f levels too high, which narrows the gap of a compound of divalent Yb or closes it.", "r²SCAN can give a metal moments that are too large, or that the real one lacks, and can choose the wrong order."], "caution": "Some of these results are doubtful; see the notes after them.", "values": {"formation_energy_eV_per_atom": -0.643, "energy_above_hull_meV_per_atom": 0, "cohesive_energy_eV_per_atom": 4.94, "band_gap_eV": 0.0, "states_at_fermi_level_per_eV_per_atom": 2.0, "unenhanced_sommerfeld_coefficient_mJ_per_K2_per_mol_of_atoms": 4.72, "density_g_per_cm3": 12.11, "volume_Å3_per_atom": 17.31, "magnetic_order": "antiferromagnetic", "kind_of_order_is_decided_in_this_method": true, "net_moment_μB_per_formula_unit": 0.0, "formation_energy_with_spin_orbit_eV_per_atom": -0.683, "band_gap_with_spin_orbit_eV": 0.0, "states_at_fermi_level_with_spin_orbit_per_eV_per_atom": 1.79, "dimensions_of_bonding": 3, "is_polar": false, "nearest_neighbours_Å": {"Rh–Rh": 2.64, "Yb–Rh": 3.09}, "neighbours": {"Yb": "12 Rh at 3.09 Å and 4 Yb at 3.23 Å", "Rh": "6 Rh at 2.64 Å and 6 Yb at 3.09 Å [icosahedron]"}, "lowest_mixture_of_other_formulas": [{"formula": "YbRh3", "space_group": "P6_3/mmc", "share_of_atoms": 0.667, "formation_energy_eV_per_atom": -0.452, "structure_is_by_analogy": true}, {"formula": "YbRh", "space_group": "Pm-3m", "share_of_atoms": 0.333, "formation_energy_eV_per_atom": -0.697, "structure_is_from": "the Materials Project"}], "energy_above_that_mixture_meV_per_atom": -109}, "measured": ["Measured at an unlisted temperature: a = 7.432 Å (Revue de Chimie Minerale 13, 55, 1976; COD 1538210). The relaxed volume is 1.2% larger.", "Measured: volume 17.10 Å³/atom (diffraction)."], "structure": {"origin_choice": 2, "cell": {"a": 7.462}, "sites": [["Yb", "8a", 0.125, 0.125, 0.125], ["Rh", "16d", 0.5, 0.5, 0.5]], "relaxed_in": "r²SCAN", "before_relaxation": {"source": "a measured one from the Crystallography Open Database", "space_group": "Fd-3m", "origin_choice": 2, "cell": {"a": 7.432}, "sites": [["Yb", "8a", 0.125, 0.125, 0.125], ["Rh", "16d", 0.5, 0.5, 0.5]]}}, "repeats": [{"of": "relaxation and ground state", "report": ["VASP relaxed YbRh₂ again in r²SCAN, from our DFT code's structure but with its own starting spins, with VASP's own PAW files and energies of the elements. Our DFT code's values are in brackets.", "It has space group Fd-3m, with a = 7.463 Å (7.462 Å).", "Formation energy: −0.649 eV per atom (−0.643).", "Volume: 17.32 Å³ per atom (17.31).", "Gap: 0.00 eV (0.00).", "Net moment: 0.00 μB per formula unit (0.00).", "Largest site moment: 0.46 μB (0.45).", "Magnetism: antiferromagnetic, with no net moment. Spins are opposed in half of the Yb–Yb pairs at 3.23 Å. The spins form alternating (110) layers, 2.6 Å apart. The moments within atomic spheres, whose radii are about 0.4 of each atom's shortest bond and so grow with it, are Yb ±0.46 μB.", "This is the lowest state found from 11 collinear starts (one more did not converge). On the structure relaxed from parallel spins, rougher runs with fewer k-points give the states these energies in meV per Yb, by the share of Yb–Yb pairs that are opposed: this order (half at 3.23 Å), −29; parallel, −28; 1/4 at 3.23 Å, −3.7; parallel (0.2 μB on Rh), 0. With the full k-points, and relaxed only where that promised a gain, this state lies 23 meV per Yb below the state that is the list's zero. This order promised next to none, so its structure is the one to which the parallel start relaxed. The list leaves out further states, from +13.5 up."], "run_times": {"this_calculation": ["The learned potential PET-OMat, finite-difference Hessian to precondition DFT's relaxation, 2 runs (6 atoms): 7 to 8 s each on 4 vCPUs (Intel Xeon)."]}}], "notes_on_the_results": {"notes": ["The values with spin–orbit coupling rest on a further run, with no atom moved and the spins started along c. All the others leave it out. In our tests on six compounds, our DFT code and VASP differed by 0.01 eV per atom on average in the coupling's effect on the formation energy. The coupling's change in the states at the Fermi level is so large that it may come from a sharp peak in the density of states, and is then unreliable.", "The relaxed crystal is itself among the listed phases, one from the Materials Project, and the Materials Project or the COD lists a sample in its space group."]}, "run_times": {"relaxation_and_ground_state": ["The learned potential PET-MAD, first guess at the structure, which DFT may not use (6 atoms): 10 s on 4 vCPUs (Intel Xeon).", "Our DFT code, r²SCAN single point, 8 runs: from 5 s (6 atoms, 432 k-points, light settings) to 2.0 min (6 atoms, 1,024 k-points, spin-polarised) on 4 vCPUs (AMD EPYC), summing to 6.1 min.", "Our DFT code, r²SCAN single point, 3 runs (12 atoms, spin-polarised): from 31 s (216 k-points, light settings) to 4.3 min (490 k-points) on 16 vCPUs (AMD EPYC), summing to 6.1 min.", "Our DFT code, r²SCAN relaxation (6 atoms, 7×7×7 k-mesh, spin-polarised, 5 steps): 84 s on 4 vCPUs (AMD EPYC).", "Our DFT code, r²SCAN single point with band energies (12 atoms, 490 k-points, bands at 205 k-points, spin-polarised): 85 s on 16 vCPUs (AMD EPYC).", "Our DFT code, r²SCAN single point with density of states (12 atoms, 108 k-points, 864-point k-mesh for the density of states, spin-polarised): 41 s on 16 vCPUs (AMD EPYC).", "Our DFT code, r²SCAN+SOC single point with density of states (12 atoms, 108 k-points, 864-point k-mesh for the density of states): 56 min on 16 vCPUs (AMD EPYC).", "Together these used 18 vCPU-hours."]}}